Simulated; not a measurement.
{"material": "amorphous Ta₇₅Al₂₅ oxide", "nominal_atomic_percent": {"Al": 7.69, "O": 69.23, "Ta": 23.08}, "how_its_cells_were_made": "The learned potential PET-MAD-S 1.6 cooled 6 melts of about 104 atoms (starting temperature 4000 to 4400 K) at 88 to 97 K/ps, with its pressure corrected to DFT's, to 45% of their starting temperature, and then to 300 K in a few ps. VASP, in r²SCAN+rVV10 without spin, then relaxed each glass's atoms and volume at 0 K. Springs kept the hot anions from pairing. So fast a quench leaves more disorder than a real glass has, and the composition may really crystallise or unmix.", "cell": "Number 4 of 6. One cell's values scatter about the glass's.", "atoms_in_the_cell": {"Al": 8, "O": 72, "Ta": 24}, "structure": {"method": "A learned potential's quench, last relaxed in r²SCAN+rVV10 by our DFT code.", "cubic_cell_side_angstrom": 11.367, "positions_angstrom": {"Al": [[8.08, 7.44, 0.93], [1.96, 8.05, 1.07], [10.31, 6.4, 5.57], [7.61, 3.6, 3.88], [10.97, 5.86, 8.45], [1.39, 7.57, 6.48], [2.52, 6.07, 3.66], [3.97, 9.79, 1.9]], "O": [[9.22, 9.83, 5.97], [6.06, 1.85, 0.32], [3.87, 6.05, 11.02], [6.42, 7.11, 1.22], [7.96, 4.89, 7.67], [11.06, 9.96, 7.97], [9.87, 1.25, 3.82], [3.45, 1.71, 10.32], [4.26, 5.96, 3.16], [6.94, 11.06, 10.51], [2.45, 3.01, 7.26], [0.93, 0.87, 2.1], [7.67, 0.44, 4.74], [7.02, 11.09, 7.2], [8.4, 10.0, 3.23], [10.76, 5.27, 1.02], [2.12, 9.84, 1.52], [10.46, 5.18, 6.83], [2.39, 4.37, 3.06], [1.63, 0.71, 8.29], [3.99, 3.7, 4.94], [8.44, 0.74, 0.89], [8.63, 6.94, 5.54], [10.7, 10.77, 0.16], [2.19, 6.79, 5.18], [2.77, 4.29, 9.46], [0.59, 5.5, 9.98], [6.02, 2.75, 3.47], [1.92, 7.69, 10.72], [8.79, 10.03, 9.22], [5.89, 6.4, 6.35], [11.0, 6.17, 3.99], [1.59, 2.23, 4.67], [2.02, 9.3, 6.51], [11.02, 10.09, 3.41], [2.81, 0.24, 5.93], [3.8, 8.07, 1.43], [5.52, 8.79, 9.32], [4.75, 8.84, 6.65], [5.17, 4.44, 1.38], [1.23, 6.65, 7.99], [9.83, 7.24, 8.57], [4.97, 1.81, 6.6], [8.17, 3.37, 2.21], [5.12, 11.36, 8.93], [6.36, 8.44, 4.23], [7.49, 8.55, 7.71], [3.72, 6.85, 8.33], [11.27, 0.29, 5.67], [1.64, 6.77, 2.28], [8.5, 6.56, 10.88], [7.27, 3.14, 5.6], [3.48, 2.19, 2.46], [9.09, 7.15, 2.3], [7.37, 3.9, 10.61], [11.31, 3.34, 3.15], [10.6, 2.6, 6.64], [0.48, 2.75, 9.65], [5.64, 10.42, 2.33], [5.33, 11.06, 5.12], [3.57, 9.56, 3.74], [7.0, 5.28, 3.83], [4.2, 10.72, 0.36], [6.32, 6.22, 9.13], [0.07, 8.4, 1.36], [9.65, 2.82, 11.3], [10.99, 7.87, 6.28], [8.33, 9.15, 0.62], [1.23, 3.35, 0.63], [8.07, 2.02, 7.53], [9.37, 3.76, 4.77], [9.83, 4.64, 9.39]], "Ta": [[6.6, 10.27, 3.83], [6.76, 1.33, 6.25], [8.92, 3.6, 6.72], [10.98, 2.39, 4.79], [8.81, 10.63, 11.13], [4.97, 0.62, 10.72], [2.43, 6.25, 9.66], [3.77, 9.95, 5.52], [2.22, 2.54, 9.14], [9.48, 8.8, 7.65], [1.57, 2.77, 2.36], [10.9, 6.7, 2.22], [0.38, 10.49, 1.72], [4.51, 3.69, 2.99], [11.04, 4.01, 10.94], [7.95, 5.32, 9.6], [0.98, 10.93, 7.03], [7.85, 2.57, 0.63], [3.24, 2.26, 5.81], [9.59, 10.83, 4.45], [4.77, 6.35, 1.26], [6.7, 10.16, 8.79], [5.43, 7.41, 7.98], [6.94, 6.75, 4.89]]}}, "density": {"method": "The volume that VASP's r²SCAN+rVV10 gave after the learned potential's quench.", "known_error": "It was 4% from the measured density (root mean square) in 45 oxide glasses and dense films.", "g_per_cm3": 6.46}, "thermal_conductivity": {"method": "Calculated by the harmonic theory of Allen and Feldman, in r²SCAN+rVV10 without spin, by our plane-wave PAW DFT code. That relaxed the cell's atoms again at its volume, to 0.003 eV/Å, and found its force constants by perturbation theory, at 500 eV and Γ. They were interpolated to 4×4×4 wavevectors, with the long-ranged forces of the Born charges. A mode's diffusivity sums its couplings to the others by the heat flux, and we gave that sum's delta function a Gaussian's standard deviation of 1.1 meV, which is four spacings of the lower half of the modes. The modes have Bose–Einstein statistics, and the structure is frozen at every temperature. Anharmonicity, the long free paths of sound waves, any electrons' heat and a film's interfaces are left out.", "known_error": "It usually reads low, and it failed its check on films. For about 55 bulk oxide glasses at room temperature, it gave a median 0.8 of the measured value, and 0.65 to 1.1 for eight in ten. About a quarter of those were measured as diffusivities, which we multiplied by our own heat capacities. For 19 oxide and nitride films the median was 0.8 too, but that range was 0.5 to 1.6, and it predicted the changes between one laboratory's films no better than assuming none. In–Zn and In–Ga–Zn oxides read 0.45 to 0.75, and no oxide of Hf or Zr could be checked. Other temperatures are nearly unchecked, and the cold values can be much lower still, as Si₃N₄'s was at 100 K.", "at_300_k_w_per_m_k": 0.636, "along_x_y_and_z_at_300_k_w_per_m_k": [0.693, 0.616, 0.599], "by_temperature_w_per_m_k": {"100 K": 0.333, "150 K": 0.448, "200 K": 0.53, "250 K": 0.591, "300 K": 0.636, "400 K": 0.697, "500 K": 0.733, "600 K": 0.755}}, "dielectric_response": {"method": "Perturbation theory in r²SCAN+rVV10 by our DFT code, on a shifted 2×2×2 mesh, with the ions' part from the harmonic modes at Γ. One soft mode can dominate that part in a cell.", "known_error": "These weren't themselves checked against measurements. In 356 oxide cells both constants were a median 2% above those of a method in VASP, whose static constant erred by about 25% against measured oxides. That one was 1.6 to 1.8 times too high for five of nine films with much La or Zr, and only 0.4 to 0.6 of the four highest measured constants, those of Nb₂O₅, SrTa₂O₆, LaLuO₃ and a bismuth borate.", "electronic_dielectric_constant": 3.74, "static_dielectric_constant": 12.8, "mean_born_charges_e": {"Al": 3.27, "O": -2.27, "Ta": 5.71}}, "run_times": ["r²SCAN+rVV10 relaxation, perturbation theory with a field and Allen–Feldman sums in our DFT code (104 atoms): 681 s on 16 vCPUs (AMD EPYC)."]}